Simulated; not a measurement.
{"formula": "Y2InSn", "space_group": "P4/mmm", "property": "Mössbauer parameters", "of": {"nucleus": "119Sn"}, "method": {"name": "r²SCAN", "program": "dft", "known_error": "In our tests its isomer shifts missed 27 measured ones by 0.12 mm/s on average, and its splittings were typically a quarter off, and too large for tin(II)."}, "notes": ["The parameters are for atoms at rest. Velocities are for the γ ray of 23.87 keV. The splitting has the sign of eQVzz, for the excited level's tabulated quadrupole moment Q of −132 mb (Stone, IAEA, INDC(NDS)-0833, 2021).", "The hyperfine field rests on the calculated magnetic order, leaves out its orbital and dipolar parts, and isn't given as a value. At Sb in Pd₂MnSb it was 15% too large (Phys. Rev. C 13, OSTI 7362589).", "The isomer shift is against CaSnO₃ or SnO₂, from the density at the nucleus by a straight line that is fitted to the measured shifts of 27 sites. How well it ranks similar crystals hasn't been tested.", "Spin–orbit coupling is left out, which can move the gradients at and beside In and Sn. In our tests it moved some heavy elements' by next to nothing, and Bi's in Bi₂Se₃ by over half.", "The gradients are those of the magnetic state, whose order, uneven filling of the orbitals or slight distortion can give a site a gradient or an asymmetry that the structure's symmetry forbids."], "caution": "The crystal's structure or ground state is in some doubt; see the notes after the results.", "values": {"sites": {"Sn": {"isomer_shift_mm_per_s": 1.93, "quadrupole_splitting_mm_per_s": 1.39, "Vzz_1e21_V_per_m2": -16.8, "asymmetry": 0, "Vzz_axis": "along c", "contact_hyperfine_field_T": null}}}, "structure": {"cell": {"a": 4.883, "c": 4.436}, "sites": [["Y", "2e", 0, 0.5, 0.5], ["In", "1a", 0, 0, 0], ["Sn", "1c", 0.5, 0.5, 0]], "relaxed_in": "r²SCAN", "starting_structure": "a calculated one from the Alexandria database"}, "ground_state": {"method": "r²SCAN", "program": "dft", "energy_above_hull_meV_per_atom": 124, "magnetic_order": "antiferromagnetic"}, "notes_on_the_results": {"notes": ["At Sn the calculation gives a contact hyperfine field of zero.", "By Löwdin's projections, Sn's valence shell holds 1.36 s and 2.96 p electrons, of which the p orbital along the axis of Vzz holds 1.14 electrons, and the two across it 0.91 each on average. These counts move charge from anions to cations, so they compare only between sites with like neighbours, and to about 0.03 electron. In our tests such counts followed large changes of a gradient, but not always those of about 10%. In a few test crystals an s electron was worth about +3.6 mm/s of shift, and a p electron −0.4.", "The remaining notes are on the crystal's structure and ground state.", "Another structure of this formula, one from OQMD in space group Amm2, lies 106 meV per atom below the crystal.", "DFT often gives a metal weak moments that the real one lacks, so this one's may not be real."]}, "run_times": {"this_property": ["r²SCAN single point with electric field gradients, 2 runs (8 atoms, spin-polarised): 20 s (810 k-points) and 49 s (1,960 k-points) on 16 vCPUs (Intel Xeon).", "r²SCAN single point (8 atoms, 980 k-points, spin-polarised): 45 s on 16 vCPUs (Intel Xeon).", "Together these used 30 vCPU-minutes."]}}